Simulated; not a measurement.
{"film": "amorphous Ga–Zn oxide (Ga:Zn = 1:1)", "defect": "an oxygen vacancy", "method": "Plane-wave PAW DFT in VASP 6.6.1, with the potentials In_d, Ga_d_GW, Zn, O and H, at 450 eV, in a periodic amorphous cell of about 72 metal atoms, made self-consistent at the one k-point (¼, ¼, ¼). Each run begins with a rough one in PBEsol, which in a charged cell gives a BRMIX warning, as it starts from neutral atoms. Every run is a single point at a structure that r²SCAN relaxed in our DFT code, in a cell that a learned potential had quenched. A defect's structure is a minimum from a search about one site. It needn't be the lowest there, nor its charge the stable one. The cell has one defect for about 100 O, and a uniform background cancels any charge. Its O are matched to the perfect film's by the least movement, which also names any vacant site, and a distance from the defect is from the nearest of that site and its H. r²SCAN and LAK are meta-GGAs, and HSE06 is a screened hybrid. A hyperfine coupling, as ESR or ENDOR sees it, is between the cell's one unpaired electron and a nucleus, with the atoms at rest, scalar relativity and no spin–orbit coupling. It has an isotropic (Fermi contact) part and a dipolar one, and its principal values include both. The core's polarisation is included for O, and left out for the metals. The nuclear g-factors are 5.586 for ¹H, −0.758 for ¹⁷O, 1.231 for ¹¹⁵In, 1.344 for ⁶⁹Ga and 0.350 for ⁶⁷Zn, from PySCF's table. An atom's spin is that within its own sphere, so the atoms' spins add up to less than one, and H's small sphere holds only about 37% of a neutral H atom's. The spread is the share of the atoms over which the spin lies, by the participation ratio of their spins' sizes. The pattern's standard deviation is that in field of all the ESR lines together, resolved splittings included, from the couplings of all the cell's In, Ga and H, taken as those isotopes, over all directions, at a g of 2 and in a much greater field. It isn't one line's width, and where one nucleus gives most of it, ESR may see separate lines. In, Ga and Zn count as bonded to O within 2.65, 2.35 and 2.5 Å, and to H within 2.45, 2.2 and 2.25, and H to O within 1.3.", "film's_making": "The film is modelled by 8 cubic, periodic and stoichiometric cells of 162 atoms, with no surface and no hydrogen of their own. A learned potential cooled each from a melt, at 10 K/ps from 1,900 to 700 K, at no pressure. r²SCAN relaxed the cells to zero pressure, though a cube keeps a shear stress of about 1 GPa, and aged them: it put a vacancy (neutral, and +2) or a proton at each O, or a hydride beside each metal atom, relaxed, undid that and relaxed again, and kept any form that was over 0.04 eV lower with no O–O or metal–metal bond. A wider search can still find lower ones. A sputtered or ALD film isn't made so, and its structure may differ.", "known_errors": "Such a form is almost never the stable one, and many sites have none. Of about 2,100, 99% lay over the mean of the two neighbouring charges in HSE06, and a neutral H atom by 1.7 to 3.2 eV. In eight small radicals in r²SCAN, each element's largest principal values were on average within 3% of those of PySCF with all electrons. In another, whose spin lies in a p orbital of O, r²SCAN's isotropic part there was 50% too large, and HSE06's 4%. At a Zn with spin in its d shell, the core's term that is left out can exceed the isotropic coupling. In six defects' cells in r²SCAN, four k-points moved the largest isotropic coupling by at most 3%, though in three the gap closed, so a larger cell, which wasn't tried, might not hold the electron so. LAK's and HSE06's values are at r²SCAN's structure, and would differ at their own. No second code has repeated a film.", "lab_check": "Against the largest principal values at ten nuclei, of interstitial Zn in ZnSe, H in CaF₂, muonium in MgO and the radicals ZnH, GaO and InO, HSE06's median miss was 5%, with eight within 30%, which passes our bars of 15% and three quarters. r²SCAN's was 5%, and LAK's 6%. But the only Ga and In among them, in GaO and InO, were 46 and 68% too small in HSE06, 30 and 44% in r²SCAN, and 10 and 12% in LAK. We found no measured coupling of a vacancy, or in a film.", "series": "Hyperfine couplings: oxygen vacancies in amorphous Ga–Zn oxide (Ga:Zn = 1:1)", "cell": {"name": "cell 7, site 82, from a later search", "atoms_with_no_defect": "Ga36 Zn36 O90", "side_Å": 12.69, "film's_density_g/cm³": 5.17}, "charge": "+1", "metals_about_the_vacant_site_in_the_perfect_film": "GaZn2", "atoms_within_4_Å_of_the_defect_or_described_below,_by_their_numbers_in_this_cell,_xyz_in_Å": "the vacant site: 0.00 0.00 0.00; Ga 2: -0.26 -0.10 1.47; O 131: -1.57 -0.35 0.26; Zn 47: -1.45 0.54 -1.46; Zn 52: 1.68 1.35 0.38; O 150: -0.05 1.66 2.08; O 121: 0.91 -1.45 -2.24; Ga 33: 1.27 0.38 -2.60; O 104: -0.22 1.42 -2.57; O 83: 2.59 0.65 -1.30; O 147: 0.71 3.04 -0.06; O 97: -0.31 -3.13 -0.19; Ga 15: 1.31 -2.74 -1.01; Zn 57: -2.68 -1.77 -0.23; O 117: -0.22 -0.84 3.14; Ga 31: -0.85 3.07 1.08; O 76: -2.50 -0.94 -2.34; O 91: 2.74 -2.59 0.16; O 144: -2.63 2.33 1.50; O 74: -3.13 1.58 -1.54; Zn 42: -0.26 1.24 4.01", "electrons": "one more than O²⁻, OH⁻, H⁻ and H₂ need", "spin's_spread": {"r²SCAN": 0.045, "LAK": 0.046, "HSE06": 0.04}, "atom_with_the_most_spin_in_its_sphere": {"r²SCAN": "Ga 2", "LAK": "Ga 2", "HSE06": "Ga 2"}, "nuclei,_which_are_any_H_and_the_atoms_with_the_most_spin_or_contact_density": [{"nucleus": "⁶⁹Ga of atom 2", "neighbours": "O at 1.80, 1.83 and 1.87 Å; nearest metal Zn at 2.65 Å", "from_the_defect_Å": 1.49, "in_the_perfect_film": "O at 1.83, 1.84, 1.86 and 1.89 Å; nearest metal Zn at 2.87 Å", "moved_from_there_Å": 0.56, "spin_in_s,_p_and_d": {"r²SCAN": "0.057 0.079 0.016", "LAK": "0.059 0.079 0.015", "HSE06": "0.060 0.084 0.018"}, "isotropic_coupling_MHz": {"r²SCAN": 1083, "LAK": 1123, "HSE06": 1127}, "principal_values_MHz": {"r²SCAN": [1022, 1030, 1197], "LAK": [1058, 1065, 1246], "HSE06": [1062, 1070, 1249]}}, {"nucleus": "⁶⁷Zn of atom 52", "neighbours": "O at 1.94, 2.00, 2.04 and 2.44 Å; nearest metal Ga at 2.65 Å", "from_the_defect_Å": 2.19, "in_the_perfect_film": "O at 1.99, 1.99, 2.01, 2.12 and 2.47 Å; nearest metal Zn at 2.96 Å", "moved_from_there_Å": 0.23, "spin_in_s,_p_and_d": {"r²SCAN": "0.050 0.043 0.010", "LAK": "0.051 0.045 0.008", "HSE06": "0.053 0.044 0.009"}, "isotropic_coupling_MHz": {"r²SCAN": 226, "LAK": 220, "HSE06": 232}, "principal_values_MHz": {"r²SCAN": [216, 220, 242], "LAK": [209, 213, 237], "HSE06": [222, 226, 249]}}, {"nucleus": "¹⁷O of atom 150", "neighbours_(and_how_many_O_each_metal_has)": "Ga at 1.87 Å (3 O), Ga at 1.90 Å (5 O), Zn at 1.99 Å (5 O), Zn at 2.44 Å (4 O)", "from_the_defect_Å": 2.66, "in_the_perfect_film": "Ga at 1.88 Å (5 O), Ga at 1.89 Å (4 O), Zn at 1.95 Å (5 O), Zn at 2.47 Å (5 O)", "moved_from_there_Å": 0.17, "spin_in_s,_p_and_d": {"r²SCAN": "0.009 0.089 0.000", "LAK": "0.009 0.089 0.000", "HSE06": "0.010 0.089 0.000"}, "isotropic_coupling_MHz": {"r²SCAN": -79, "LAK": -82, "HSE06": -80}, "principal_values_MHz": {"r²SCAN": [-61, -62, -115], "LAK": [-65, -66, -116], "HSE06": [-62, -62, -117]}}, {"nucleus": "¹⁷O of atom 131", "neighbours_(and_how_many_O_each_metal_has)": "Ga at 1.80 Å (3 O), Zn at 1.87 Å (4 O), Zn at 1.94 Å (4 O)", "from_the_defect_Å": 1.63, "in_the_perfect_film": "Ga at 1.83 Å (4 O), Ga at 1.86 Å (4 O), Zn at 1.91 Å (4 O)", "moved_from_there_Å": 1.49, "spin_in_s,_p_and_d": {"r²SCAN": "0.007 0.063 0.000", "LAK": "0.007 0.066 0.000", "HSE06": "0.007 0.059 0.000"}, "isotropic_coupling_MHz": {"r²SCAN": -59.5, "LAK": -61.4, "HSE06": -58.5}, "principal_values_MHz": {"r²SCAN": [-46.6, -46.9, -85.1], "LAK": [-48.9, -49.3, -85.9], "HSE06": [-45.8, -46.4, -83.5]}}, {"nucleus": "⁶⁷Zn of atom 57", "neighbours": "O at 1.87, 1.94, 2.04 and 2.28 Å; nearest metal Zn at 2.84 Å", "from_the_defect_Å": 3.22, "in_the_perfect_film": "O at 1.91, 1.97, 2.01 and 2.11 Å; nearest metal Zn at 2.80 Å", "moved_from_there_Å": 0.21, "spin_in_s,_p_and_d": {"r²SCAN": "0.004 0.002 0.001", "LAK": "0.003 0.002 0.001", "HSE06": "0.003 0.002 0.001"}, "isotropic_coupling_MHz": {"r²SCAN": 16.6, "LAK": 14.5, "HSE06": 14.8}, "principal_values_MHz": {"r²SCAN": [15.9, 16.3, 17.7], "LAK": [13.8, 14.2, 15.6], "HSE06": [14.1, 14.4, 15.7]}}, {"nucleus": "⁶⁷Zn of atom 42", "neighbours": "O at 1.99, 2.00, 2.02, 2.26 and 2.35 Å; nearest metal Ga at 2.87 Å", "from_the_defect_Å": 4.2, "in_the_perfect_film": "O at 1.95, 1.98, 2.06, 2.25 and 2.27 Å; nearest metal Ga at 2.87 Å", "moved_from_there_Å": 0.12, "spin_in_s,_p_and_d": {"r²SCAN": "0.003 0.001 0.002", "LAK": "0.002 0.001 0.002", "HSE06": "0.002 0.001 0.001"}, "isotropic_coupling_MHz": {"r²SCAN": 11.3, "LAK": 9.8, "HSE06": 10.1}, "principal_values_MHz": {"r²SCAN": [10.7, 11.1, 12.2], "LAK": [9.3, 9.6, 10.6], "HSE06": [9.6, 9.9, 10.9]}}], "ESR_pattern's_standard_deviation_mT": {"whole": {"r²SCAN": 43.4, "LAK": 45.0, "HSE06": 45.2}, "without_the_nucleus_that_adds_most": {"r²SCAN": 1.3, "LAK": 1.1, "HSE06": 0.9}}, "run_times": ["r²SCAN single point with spin, and hyperfine couplings, in VASP (161 atoms): 1,345 s on 16 vCPUs (AMD EPYC).", "LAK single point with spin, and hyperfine couplings, in VASP (161 atoms): 1,493 s on 16 vCPUs (Intel Xeon).", "HSE06 single point with spin, and hyperfine couplings, in VASP (161 atoms): 2,974 s on 32 vCPUs (Intel Xeon)."]}